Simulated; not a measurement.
{"film": "amorphous InGaZnO₄ (cooled at 270 K/ps)", "defect": "one added H", "method": "Plane-wave PAW DFT in VASP 6.6.1, with the potentials In_d, Ga_d_GW, Zn, O and H, at 450 eV, in a periodic amorphous cell of about 72 metal atoms, made self-consistent at the one k-point (¼, ¼, ¼). Each run begins with a rough one in PBEsol, which in a charged cell gives a BRMIX warning, as it starts from neutral atoms. Every run is a single point at a structure that r²SCAN relaxed in our DFT code, in a cell that a learned potential had quenched. A defect's structure is a minimum from a search about one site. It needn't be the lowest there, nor its charge the stable one. The cell has one defect for about 100 O, and a uniform background cancels any charge. Its O are matched to the perfect film's by the least movement, which also names any vacant site, and a distance from the defect is from the nearest of that site and its H. r²SCAN and LAK are meta-GGAs, and HSE06 is a screened hybrid. A quadrupole coupling, as NMR sees it, is C_Q = eQV_zz/h, where V_zz is the largest principal value in size of the electric field gradient at the nucleus, with the atoms at rest and no spin. η is that tensor's asymmetry, from 0 to 1, and near 1 the sign of C_Q means little. Q is 2.85783 for ²H, −25.58 for ¹⁷O, 772 for ¹¹⁵In, 107 for ⁷¹Ga and 122 for ⁶⁷Zn, in mb (Pyykkö, Mol. Phys. 116, 1328, 2018), the last good to 8%. The cores are frozen, so their polarisation is left out. The atoms described are any H, any hydroxyl's O, the nearest metal to any H on metal and, where electrons are trapped, the nearby metal or pair of metals whose spheres gain most s electrons in r²SCAN. Beside an H, those must also match the metals that hold the electrons in our DFT code. If that leaves no O or no metal, the most changed one is added, which is that within 4 Å whose 1s level the defect moves most, up or down. In, Ga and Zn count as bonded to O within 2.65, 2.35 and 2.5 Å, and to H within 2.45, 2.2 and 2.25, and H to O within 1.3.", "film's_making": "The film is modelled by 8 cubic, periodic and stoichiometric cells of 168 atoms, with no surface and no hydrogen of their own. A learned potential cooled each from a melt, at 270 K/ps from 1,900 to 700 K, at no pressure. r²SCAN relaxed the cells to zero pressure, though a cube keeps a shear stress of about 1 GPa, and aged them: it put a vacancy (neutral, and +2) or a proton at each O, or a hydride beside each metal atom, relaxed, undid that and relaxed again, and kept any form that was over 0.04 eV lower with no O–O or metal–metal bond. A wider search can still find lower ones. A sputtered or ALD film isn't made so, and its structure may differ.", "known_errors": "Against PySCF's r²SCAN with all electrons in 11 small molecules, the gradients at In, Ga and Zn were on average 10 to 12% too small with the usual potentials, and 2 to 4% with semicore ones, which free the next s and p shells. With either they were about 4% too small at O, and 3% too large at H. In four cells of amorphous InGaZnO₄, semicore potentials raised In's by 10%, Ga's by 9% and Zn's by 4%. No value here is corrected for that. In five defects' cells with the usual potentials, a cutoff of 600 eV or four k-points moved an element's in r²SCAN by under 1% on average. No larger cell was tried, and no second code has repeated a film.", "lab_check": "Against seven measured couplings of Zn, Ga and O in crystalline oxides and hydroxides, r²SCAN's median miss was 20%, which misses our bar of 15%, LAK's 20% and HSE06's 18%. r²SCAN's were 20 to 26% too small at three Ga, 43% at the one Zn, and up to 17% too large at three O. With semicore potentials, which we tried afterwards, its median miss was 18%. We found none at In or H, or in a film.", "series": "Quadrupole couplings: added H atoms in amorphous InGaZnO₄ (cooled at 270 K/ps)", "cell": {"name": "cell 2, site 146", "atoms_with_no_defect": "In24 Ga24 Zn24 O96", "side_Å": 13.05, "film's_density_g/cm³": 5.75}, "charge": "−1", "hydrogen_is": "a hydroxyl", "atoms_within_4_Å_of_the_defect_or_described_below,_by_their_numbers_in_this_cell,_xyz_in_Å": "H 168: 0.00 0.00 0.00; O 156: 0.85 0.13 -0.48; O 79: -1.50 -0.67 1.10; In 8: 2.33 -0.77 0.85; In 7: 1.11 2.18 -1.21; Ga 26: -1.59 -2.31 0.22; O 94: 0.86 -0.59 2.62; In 21: 0.48 -0.83 -2.67; O 146: -0.50 -2.53 -1.24; O 149: 0.64 2.81 0.66; In 9: -2.59 1.17 0.88; O 113: -2.71 0.71 -1.22; Ga 38: -0.93 -0.44 2.94; O 118: -1.12 1.50 2.52; In 15: 1.14 2.03 2.50; O 76: 1.90 -2.77 0.69; O 83: 2.94 1.17 1.72; O 88: 2.03 -2.15 -2.32; Zn 63: 1.38 -3.39 -1.02; O 134: -0.81 3.26 -1.83; Ga 44: -2.31 2.24 -2.21; O 87: -3.32 -2.06 -0.54; Ga 41: -3.29 -0.88 -1.99", "about_this_form": ["A wider search in r²SCAN has since found a lower form at this site and charge.", "Its H is bonded as at charge +1, and metals nearby trap the two further electrons. Except in Ga-rich films with no In, such forms nearly always lie over their site's form at +1 in HSE06, even with the Fermi level at the conduction edge.", "The film doesn't go back once this defect is undone, so its changes include a lasting rearrangement."], "nuclei": [{"nucleus": "²H of atom 168", "is": "a hydroxyl's H", "neighbours_(and_how_many_O_each_metal_has)": "nearest O at 0.983 and 1.98 Å; its O has In at 2.19 Å (6 O), In at 2.19 Å (6 O), In at 2.42 Å (3 O)", "C_Q_MHz": {"r²SCAN": 0.244, "LAK": 0.243, "HSE06": 0.245}, "η": {"r²SCAN": 0.04, "LAK": 0.04, "HSE06": 0.04}}, {"nucleus": "¹⁷O of atom 156", "is": "a hydroxyl's O", "neighbours_(and_how_many_O_each_metal_has)": "In at 2.19 Å (6 O), In at 2.19 Å (6 O), In at 2.42 Å (3 O); H at 0.983 Å", "from_the_defect_Å": 0.98, "in_the_perfect_film": "In at 2.06 Å (6 O), In at 2.11 Å (5 O), In at 2.13 Å (6 O)", "moved_from_there_Å": 0.09, "in_the_perfect_film_in_r²SCAN": {"C_Q_MHz": 3.54, "η": 0.47}, "C_Q_MHz": {"r²SCAN": -5.6, "LAK": -5.93, "HSE06": -5.6}, "η": {"r²SCAN": 0.79, "LAK": 0.71, "HSE06": 0.82}}, {"nucleus": "¹¹⁵In of atom 21", "is": "a metal with a share of the trapped electrons", "neighbours": "O at 2.06, 2.42 and 2.43 Å; nearest metal Zn at 3.14 Å", "from_the_defect_Å": 2.84, "in_the_perfect_film": "O at 2.05, 2.05, 2.11, 2.20 and 2.39 Å; nearest metal Zn at 3.03 Å", "moved_from_there_Å": 0.51, "s_electrons_gained_in_r²SCAN": 0.29, "in_the_perfect_film_in_r²SCAN": {"C_Q_MHz": -252, "η": 0.36}, "C_Q_MHz": {"r²SCAN": -540, "LAK": -545, "HSE06": -572}, "η": {"r²SCAN": 0.16, "LAK": 0.17, "HSE06": 0.17}}], "other_atoms_within_4_Å": {"columns": "the atom (and its neighbours), its distance from the defect in Å, C_Q in MHz in the perfect film in r²SCAN, the same here in r²SCAN, LAK and HSE06, and η here in r²SCAN", "rows": ["O 79 (InGa2) 1.98 5.55 4.07 -3.78 4.29 0.98", "In 8 (6 O) 2.59 181 -183 -182 -194 0.17", "In 7 (6 O) 2.73 -338 -396 -393 -417 0.31", "Ga 26 (4 O) 2.81 19.8 17.5 17.6 18.4 0.18", "O 94 (In2Ga2) 2.82 4.40 4.66 4.41 4.84 0.17", "O 146 (InGaZn2) 2.86 -3.02 -3.19 -3.04 -3.34 0.44", "O 149 (In3) 2.96 4.54 5.27 4.80 5.61 0.24", "In 9 (5 O) 2.98 -186 -145 -145 -155 0.92", "O 113 (InGa2) 3.05 5.02 5.14 4.70 5.41 0.49", "Ga 38 (5 O) 3.12 -10.8 -17.1 -17.2 -17.9 0.22", "O 118 (In2Ga2) 3.14 2.84 2.07 1.96 2.12 0.40", "In 15 (6 O) 3.42 -270 -305 -304 -323 0.28", "O 76 (In2Zn) 3.43 4.66 4.87 4.44 5.10 0.33", "O 83 (In3Zn) 3.60 2.04 1.90 1.85 1.92 0.67", "O 88 (In2Zn) 3.75 5.32 4.54 4.17 4.79 0.58", "Zn 63 (4 O) 3.80 31.2 21.6 21.9 22.4 0.65", "O 134 (In2Ga2) 3.82 3.63 3.43 3.30 3.49 0.77", "Ga 44 (4 O) 3.90 8.3 14.8 14.7 14.8 0.09", "O 87 (Ga3) 3.94 5.29 5.58 5.16 5.80 0.36", "Ga 41 (4 O) 3.94 -9.5 11.7 11.7 12.2 0.87"]}, "run_times": ["r²SCAN ground state, with core levels and field gradients, in VASP, 2 runs (168 to 169 atoms): 799 to 1,067 s each on 16 vCPUs (AMD EPYC).", "LAK ground state, with core levels and field gradients, in VASP (169 atoms): 739 s on 16 vCPUs (Intel Xeon).", "HSE06 ground state, with core levels and field gradients, in VASP (169 atoms): 3,283 s on 16 vCPUs (AMD EPYC)."]}